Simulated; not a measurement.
{"material": "amorphous Zr₀.₈Hf₀.₂O₁.₄₅N₀.₃₆ on SiGe", "family": "amorphous insulators on silicon, germanium and other cubic channels", "design": {"channel": "SiGe", "host": "Zr", "guest": "Hf", "share": 0.2, "nitrogen": 0.2}, "what": "one periodic stack of amorphous Zr₀.₈Hf₀.₂O₁.₄₅N₀.₃₆ and SiGe(001), with two interfaces", "formula": "Hf8Zr33Ge44N18O71Si44", "method": "A stack is periodic, with two abrupt interfaces on SiGe(001), and has no native oxide, interlayer, hydrogen or fixed charge. The insulator has just enough extra anions to take the electrons of the faces' cut bonds. The channel is an unstrained, ordered cell of eight atoms, and not a random alloy. The insulator was melted and quenched between the faces by the learned potential PET-MAD, with every mass set to 25 u, under restraints that keep the channel whole, its back bonds free of anions, the anions apart and the film unpolarised. Then r²SCAN relaxed it for up to about eight steps at one k-point, with the channel's inner planes held, and lined up the two sides by the potentials at their atoms. The insulator's edges are medians over 6 cells of the glass alone, which PET-MAD quenched and r²SCAN relaxed. They are from PBE0 with 1/ε∞ of exact exchange, in one snapshot of PET-MAD's zero-point and 300 K vibrations. The channel's edges are HSE06's at r²SCAN's lattice, with the valence edge raised as spin–orbit coupling raises r²SCAN's. The code is our DFT code, but for the channel's lattice and spin–orbit shift and the glass's ε∞, which are VASP's.", "check_against_measurements": {"summary": "This method failed its check, against internal photoemission from one group on 12 channels and photoemission from seven groups on silicon. Between channels, a change in the insulator's conduction edge over the channel's valence edge was 0.68 eV off (root mean square), where 0.5 was allowed and predicting no change gives 0.70. A change of insulator was 0.69 eV off for electrons, against 0.64, and 0.87 for holes, against 0.92. Without silica, both were about twice as far off as predicting no change. Against internal photoemission, the conduction edges of insulators other than silica lay 0.5 eV too low on silicon, on average, and 0.5 eV too high on germanium. Barriers for holes were 0.7 eV too high on average, and Al₂O₃'s and HfO₂'s on silicon 0.9 to 2.3 eV too high. Nine of the alloy channels weren't compared, SiGe among them. The channel's gap, which the barrier for electrons subtracts, is unchecked, as are the density, the permittivity and the bonds.", "properties": {}}, "caveats": ["The potential feels no long-range field, and it sets where the ions near the interface end up, and so the interface's dipole. Melting eight pairs again in r²SCAN moved their mean barriers by up to 0.7 eV, and the standard errors leave that out.", "A stack has a gap if r²SCAN gives it over 0.3 eV at its one k-point. The others are averaged in, and the mean is unsound if they are the majority.", "By our own rule, a cell is partly crystallised if its cations' strongest Bragg peak is over half a perfect crystal's. Glassy ones have 0.15 to 0.4 of it, and some lie between.", "The hybrid's gaps of these glasses can miss those of real films by about 2 eV either way. Silica's is 9.9 eV against a measured 8.9 (Afanas'ev and Stesmans, 2000)."], "this_stack": {"electron_barrier_ev": 1.184, "hole_barrier_ev": 2.391, "r2scan_gap_at_one_k_point_ev": 0.997}, "mean_of_all_stacks": {"electron_barrier_ev": 1.358, "hole_barrier_ev": 2.217, "percent_with_a_gap": 100.0}, "partly_crystallised": false, "strongest_bragg_peak_of_the_cations": 0.436, "mean_atom_of_the_channel_faces": {"bonds_to_insulator_anions": 2.0, "bonds_to_insulator_cations": 0.0, "bonds_along_the_face": 0.0, "share_with_under_four_bonds": 0.0}, "largest_force_left_ev_angstrom": 0.226, "quench_ps": 13.8, "structure_from_learned_potential": {"lattice_angstrom": [[11.106, 0.0, 0.0], [0.0, 11.106, 0.0], [0.0, 0.0, 30.052]], "sites_fractional": [["Si", 0.0305, 0.0226, 0.4593], ["Ge", 0.2455, 0.2333, 0.4599], ["Si", 0.0362, 0.5178, 0.4674], ["Ge", 0.2562, 0.7303, 0.4586], ["Si", 0.5407, 0.0182, 0.4663], ["Ge", 0.7579, 0.2298, 0.4738], ["Si", 0.5444, 0.5036, 0.4731], ["Ge", 0.7435, 0.7248, 0.4654], ["Si", 0.1279, 0.3779, 0.4172], ["Ge", 0.3941, 0.1183, 0.418], ["Si", 0.1303, 0.8741, 0.4167], ["Ge", 0.4033, 0.6092, 0.4193], ["Si", 0.6382, 0.3689, 0.4227], ["Ge", 0.8836, 0.1258, 0.4164], ["Si", 0.6314, 0.8719, 0.4193], ["Ge", 0.8927, 0.6221, 0.4192], ["Si", 0.0044, 0.2538, 0.3705], ["Ge", 0.2538, 0.002, 0.3708], ["Si", 0.0062, 0.7512, 0.3707], ["Ge", 0.2543, 0.5031, 0.3714], ["Si", 0.5109, 0.253, 0.3725], ["Ge", 0.7501, 0.0012, 0.3712], ["Si", 0.5069, 0.7508, 0.3717], ["Ge", 0.7529, 0.4998, 0.3732], ["Si", 0.1223, 0.125, 0.3234], ["Ge", 0.3778, 0.375, 0.3234], ["Si", 0.1223, 0.625, 0.3234], ["Ge", 0.3778, 0.875, 0.3234], ["Si", 0.6223, 0.125, 0.3234], ["Ge", 0.8778, 0.375, 0.3234], ["Si", 0.6223, 0.625, 0.3234], ["Ge", 0.8778, 0.875, 0.3234], ["Si", 0.0027, 0.0, 0.2772], ["Ge", 0.2472, 0.25, 0.2772], ["Si", 0.0027, 0.5, 0.2772], ["Ge", 0.2472, 0.75, 0.2772], ["Si", 0.5027, 0.0, 0.2772], ["Ge", 0.7472, 0.25, 0.2772], ["Si", 0.5027, 0.5, 0.2772], ["Ge", 0.7472, 0.75, 0.2772], ["Si", 0.1223, 0.375, 0.231], ["Ge", 0.3778, 0.125, 0.231], ["Si", 0.1223, 0.875, 0.231], ["Ge", 0.3778, 0.625, 0.231], ["Si", 0.6223, 0.375, 0.231], ["Ge", 0.8778, 0.125, 0.231], ["Si", 0.6223, 0.875, 0.231], ["Ge", 0.8778, 0.625, 0.231], ["Si", 0.0027, 0.25, 0.1848], ["Ge", 0.2472, 0.0, 0.1848], ["Si", 0.0027, 0.75, 0.1848], ["Ge", 0.2472, 0.5, 0.1848], ["Si", 0.5027, 0.25, 0.1848], ["Ge", 0.7472, 0.0, 0.1848], ["Si", 0.5027, 0.75, 0.1848], ["Ge", 0.7472, 0.5, 0.1848], ["Si", 0.1223, 0.125, 0.1386], ["Ge", 0.3778, 0.375, 0.1386], ["Si", 0.1223, 0.625, 0.1386], ["Ge", 0.3778, 0.875, 0.1386], ["Si", 0.6223, 0.125, 0.1386], ["Ge", 0.8778, 0.375, 0.1386], ["Si", 0.6223, 0.625, 0.1386], ["Ge", 0.8778, 0.875, 0.1386], ["Si", 0.9958, 0.0093, 0.0934], ["Ge", 0.2434, 0.2523, 0.0891], ["Si", 0.0035, 0.5063, 0.0901], ["Ge", 0.2386, 0.7534, 0.0932], ["Si", 0.4987, 0.0121, 0.0899], ["Ge", 0.7373, 0.2539, 0.092], ["Si", 0.4935, 0.5096, 0.0927], ["Ge", 0.7466, 0.7474, 0.0908], ["Si", 0.1185, 0.3825, 0.0416], ["Ge", 0.3829, 0.1477, 0.0386], ["Si", 0.1155, 0.8854, 0.0496], ["Ge", 0.3603, 0.6277, 0.0463], ["Si", 0.6117, 0.3866, 0.0479], ["Ge", 0.8687, 0.1297, 0.0465], ["Si", 0.6118, 0.8722, 0.0474], ["Ge", 0.8876, 0.6365, 0.0409], ["Si", 0.9683, 0.2747, 0.0016], ["Ge", 0.2658, 0.9807, 0.0041], ["Si", 0.9942, 0.7891, 0.9966], ["Ge", 0.2626, 0.4895, 0.9895], ["Si", 0.4857, 0.309, 0.9901], ["Ge", 0.7649, 0.9699, 0.0024], ["Si", 0.4667, 0.7693, 0.0036], ["Ge", 0.7546, 0.4938, 0.0016], ["O", 0.804, 0.4827, 0.5944], ["Hf", 0.3432, 0.165, 0.8334], ["Zr", 0.9062, 0.613, 0.6439], ["N", 0.533, 0.6915, 0.6996], ["O", 0.4693, 0.6152, 0.7967], ["O", 0.8856, 0.2721, 0.6314], ["O", 0.4256, 0.0672, 0.5885], ["O", 0.538, 0.282, 0.7825], ["O", 0.1475, 0.6175, 0.4804], ["O", 0.3924, 0.8267, 0.8126], ["O", 0.1298, 0.2987, 0.6833], ["O", 0.8488, 0.38, 0.8736], ["O", 0.8909, 0.6138, 0.9182], ["O", 0.9911, 0.7228, 0.7532], ["N", 0.8401, 0.2509, 0.5284], ["O", 0.6357, 0.6735, 0.8717], ["N", 0.5809, 0.2324, 0.9557], ["O", 0.2199, 0.0031, 0.5459], ["Hf", 0.5746, 0.0934, 0.913], ["O", 0.0726, 0.4426, 0.7577], ["Zr", 0.7066, 0.3404, 0.6327], ["O", 0.4353, 0.9332, 0.7147], ["O", 0.3043, 0.7532, 0.5149], ["O", 0.7953, 0.1979, 0.7955], ["Zr", 0.5112, 0.3127, 0.7036], ["O", 0.9503, 0.0137, 0.617], ["Hf", 0.3496, 0.8937, 0.5521], ["Zr", 0.7886, 0.5573, 0.8664], ["Zr", 0.0667, 0.9343, 0.8338], ["O", 0.184, 0.5197, 0.9355], ["O", 0.1269, 0.1269, 0.4722], ["N", 0.5402, 0.423, 0.6475], ["Zr", 0.388, 0.5839, 0.7279], ["Zr", 0.4569, 0.4325, 0.5848], ["Zr", 0.5222, 0.567, 0.9191], ["O", 0.5427, 0.4769, 0.7408], ["O", 0.1774, 0.7959, 0.8668], ["Zr", 0.5327, 0.7434, 0.6346], ["O", 0.5387, 0.6867, 0.9684], ["N", 0.61, 0.9067, 0.6474], ["N", 0.0619, 0.2133, 0.5765], ["Zr", 0.3213, 0.6629, 0.8358], ["O", 0.0342, 0.2174, 0.7856], ["N", 0.8217, 0.9211, 0.7011], ["O", 0.9322, 0.9657, 0.7847], ["Zr", 0.9339, 0.2421, 0.8391], ["O", 0.9438, 0.6069, 0.8354], ["O", 0.4902, 0.9601, 0.5145], ["Zr", 0.0462, 0.6627, 0.8966], ["O", 0.0823, 0.3068, 0.8762], ["O", 0.5086, 0.1957, 0.8623], ["O", 0.4013, 0.4986, 0.8644], ["N", 0.6836, 0.499, 0.9471], ["Zr", 0.7229, 0.627, 0.5573], ["O", 0.7953, 0.7623, 0.5205], ["Hf", 0.9491, 0.367, 0.5691], ["O", 0.4597, 0.0413, 0.8029], ["O", 0.4444, 0.9783, 0.8994], ["Zr", 0.2422, 0.4039, 0.8832], ["O", 0.2173, 0.0364, 0.8556], ["Zr", 0.6246, 0.1384, 0.8107], ["Zr", 0.6291, 0.8949, 0.7179], ["Zr", 0.5776, 0.8028, 0.8272], ["O", 0.6744, 0.9537, 0.8516], ["O", 0.9634, 0.9826, 0.505], ["O", 0.8068, 0.5576, 0.6946], ["Zr", 0.8524, 0.0788, 0.7442], ["O", 0.3167, 0.3199, 0.609], ["O", 0.7064, 0.5202, 0.8001], ["Zr", 0.5931, 0.1033, 0.5579], ["O", 0.1977, 0.89, 0.691], ["O", 0.1652, 0.5609, 0.8495], ["N", 0.3651, 0.8306, 0.6179], ["O", 0.2479, 0.6402, 0.7706], ["Zr", 0.1281, 0.1445, 0.9098], ["O", 0.5987, 0.2709, 0.5829], ["Zr", 0.7233, 0.3303, 0.9221], ["O", 0.013, 0.7537, 0.6658], ["Zr", 0.8262, 0.9706, 0.8899], ["O", 0.2785, 0.3306, 0.8153], ["O", 0.2657, 0.6093, 0.6747], ["O", 0.8887, 0.8817, 0.9778], ["Zr", 0.7946, 0.906, 0.6321], ["O", 0.2014, 0.004, 0.9474], ["O", 0.9412, 0.8386, 0.8738], ["Hf", 0.3105, 0.8757, 0.9124], ["O", 0.0794, 0.7493, 0.9558], ["Hf", 0.5421, 0.4474, 0.8129], ["O", 0.1248, 0.7454, 0.5831], ["O", 0.3253, 0.4071, 0.7161], ["Hf", 0.0213, 0.8738, 0.7207], ["N", 0.3606, 0.8595, 0.9801], ["O", 0.6644, 0.0467, 0.7536], ["O", 0.7132, 0.9933, 0.9451], ["Zr", 0.2424, 0.1714, 0.5697], ["O", 0.2907, 0.2308, 0.8987], ["N", 0.6667, 0.7761, 0.7719], ["Zr", 0.1744, 0.2934, 0.7521], ["O", 0.1522, 0.8989, 0.7759], ["O", 0.7459, 0.0296, 0.578], ["Hf", 0.07, 0.5953, 0.7859], ["Zr", 0.3269, 0.9541, 0.7658], ["O", 0.7329, 0.1597, 0.8823], ["O", 0.2995, 0.5379, 0.5878], ["Zr", 0.1992, 0.7596, 0.6443], ["Zr", 0.9178, 0.0902, 0.5543], ["O", 0.8539, 0.3535, 0.9796], ["O", 0.4887, 0.4431, 0.5179], ["O", 0.6841, 0.2626, 0.6915], ["N", 0.6325, 0.1247, 0.4905], ["N", 0.974, 0.0789, 0.8731], ["Zr", 0.2149, 0.437, 0.6472], ["O", 0.6199, 0.4266, 0.8741], ["O", 0.5558, 0.6156, 0.5843], ["N", 0.0608, 0.5029, 0.6151], ["O", 0.4339, 0.1631, 0.6831], ["N", 0.4006, 0.4203, 0.9634], ["Zr", 0.6775, 0.609, 0.7383], ["Zr", 0.039, 0.1597, 0.6473], ["O", 0.293, 0.2639, 0.5151], ["O", 0.0071, 0.0743, 0.7067], ["N", 0.6512, 0.6018, 0.4898], ["O", 0.3946, 0.7166, 0.8965], ["O", 0.0397, 0.2034, 0.9632], ["N", 0.0082, 0.4836, 0.5213], ["Zr", 0.3736, 0.0162, 0.654], ["Zr", 0.15, 0.5914, 0.5548], ["O", 0.2697, 0.1313, 0.7682], ["O", 0.2144, 0.0928, 0.6361], ["N", 0.7833, 0.7264, 0.6143]]}, "structure_after_r2scan": {"lattice_angstrom": [[11.106, 0.0, 0.0], [0.0, 11.106, 0.0], [0.0, 0.0, 30.052]], "sites_fractional": [["Si", 0.0273, 0.0182, 0.4565], ["Ge", 0.2419, 0.2288, 0.4579], ["Si", 0.0314, 0.5136, 0.4653], ["Ge", 0.2523, 0.7244, 0.4563], ["Si", 0.5357, 0.0125, 0.463], ["Ge", 0.7516, 0.2243, 0.4708], ["Si", 0.5382, 0.5019, 0.4703], ["Ge", 0.737, 0.722, 0.4639], ["Si", 0.1252, 0.3739, 0.4164], ["Ge", 0.3905, 0.1161, 0.4165], ["Si", 0.1285, 0.8689, 0.416], ["Ge", 0.3997, 0.6078, 0.4174], ["Si", 0.6335, 0.3656, 0.422], ["Ge", 0.8805, 0.1222, 0.4146], ["Si", 0.6275, 0.8664, 0.4177], ["Ge", 0.8887, 0.6219, 0.4188], ["Si", 0.0019, 0.2514, 0.3694], ["Ge", 0.2509, 0.9989, 0.37], ["Si", 0.0035, 0.7488, 0.3698], ["Ge", 0.2511, 0.5, 0.3704], ["Si", 0.5085, 0.2509, 0.3713], ["Ge", 0.7468, 0.9976, 0.3701], ["Si", 0.5034, 0.7485, 0.37], ["Ge", 0.7501, 0.4974, 0.3726], ["Si", 0.1223, 0.125, 0.3234], ["Ge", 0.3778, 0.375, 0.3234], ["Si", 0.1223, 0.625, 0.3234], ["Ge", 0.3778, 0.875, 0.3234], ["Si", 0.6223, 0.125, 0.3234], ["Ge", 0.8778, 0.375, 0.3234], ["Si", 0.6223, 0.625, 0.3234], ["Ge", 0.8778, 0.875, 0.3234], ["Si", 0.0027, 0.0, 0.2772], ["Ge", 0.2472, 0.25, 0.2772], ["Si", 0.0027, 0.5, 0.2772], ["Ge", 0.2472, 0.75, 0.2772], ["Si", 0.5027, 0.0, 0.2772], ["Ge", 0.7472, 0.25, 0.2772], ["Si", 0.5027, 0.5, 0.2772], ["Ge", 0.7472, 0.75, 0.2772], ["Si", 0.1223, 0.375, 0.231], ["Ge", 0.3778, 0.125, 0.231], ["Si", 0.1223, 0.875, 0.231], ["Ge", 0.3778, 0.625, 0.231], ["Si", 0.6223, 0.375, 0.231], ["Ge", 0.8778, 0.125, 0.231], ["Si", 0.6223, 0.875, 0.231], ["Ge", 0.8778, 0.625, 0.231], ["Si", 0.0027, 0.25, 0.1848], ["Ge", 0.2472, 0.0, 0.1848], ["Si", 0.0027, 0.75, 0.1848], ["Ge", 0.2472, 0.5, 0.1848], ["Si", 0.5027, 0.25, 0.1848], ["Ge", 0.7472, 0.0, 0.1848], ["Si", 0.5027, 0.75, 0.1848], ["Ge", 0.7472, 0.5, 0.1848], ["Si", 0.1223, 0.125, 0.1386], ["Ge", 0.3778, 0.375, 0.1386], ["Si", 0.1223, 0.625, 0.1386], ["Ge", 0.3778, 0.875, 0.1386], ["Si", 0.6223, 0.125, 0.1386], ["Ge", 0.8778, 0.375, 0.1386], ["Si", 0.6223, 0.625, 0.1386], ["Ge", 0.8778, 0.875, 0.1386], ["Si", 0.9967, 0.0082, 0.0927], ["Ge", 0.2435, 0.2504, 0.0892], ["Si", 0.0, 0.5078, 0.091], ["Ge", 0.2415, 0.7507, 0.0925], ["Si", 0.4985, 0.011, 0.0909], ["Ge", 0.7371, 0.2522, 0.0913], ["Si", 0.494, 0.509, 0.0923], ["Ge", 0.7468, 0.7465, 0.0918], ["Si", 0.1106, 0.379, 0.0439], ["Ge", 0.3824, 0.1405, 0.0382], ["Si", 0.1172, 0.8825, 0.0488], ["Ge", 0.3645, 0.6279, 0.0432], ["Si", 0.6069, 0.382, 0.0466], ["Ge", 0.8684, 0.1273, 0.0442], ["Si", 0.6111, 0.87, 0.0493], ["Ge", 0.8841, 0.636, 0.0405], ["Si", 0.9679, 0.2731, 0.9994], ["Ge", 0.2679, 0.9743, 0.0022], ["Si", 0.9927, 0.7886, 0.9965], ["Ge", 0.2512, 0.4813, 0.9936], ["Si", 0.4765, 0.3007, 0.9897], ["Ge", 0.7625, 0.9631, 0.0034], ["Si", 0.472, 0.7742, 0.0013], ["Ge", 0.7547, 0.4878, 0.0028], ["O", 0.7983, 0.4702, 0.5921], ["Hf", 0.3778, 0.1559, 0.8433], ["Zr", 0.9063, 0.5993, 0.6426], ["N", 0.5265, 0.6758, 0.7006], ["O", 0.469, 0.5741, 0.8007], ["O", 0.8797, 0.2632, 0.6289], ["O", 0.4206, 0.0519, 0.5888], ["O", 0.5584, 0.2551, 0.7734], ["O", 0.1452, 0.6102, 0.4784], ["O", 0.4074, 0.8055, 0.7995], ["O", 0.1201, 0.2879, 0.681], ["O", 0.8557, 0.373, 0.8636], ["O", 0.905, 0.5861, 0.9123], ["O", 0.026, 0.6897, 0.7476], ["N", 0.8315, 0.2451, 0.526], ["O", 0.6745, 0.6863, 0.8673], ["N", 0.581, 0.2451, 0.9532], ["O", 0.2175, 0.9927, 0.542], ["Hf", 0.5959, 0.0982, 0.917], ["O", 0.0868, 0.3971, 0.7744], ["Zr", 0.6951, 0.3223, 0.6264], ["O", 0.4403, 0.9348, 0.7138], ["O", 0.3061, 0.7491, 0.5115], ["O", 0.8167, 0.1727, 0.799], ["Zr", 0.5056, 0.293, 0.7007], ["O", 0.9426, 0.0046, 0.6124], ["Hf", 0.3473, 0.8856, 0.5506], ["Zr", 0.8093, 0.5542, 0.8547], ["Zr", 0.0775, 0.925, 0.8339], ["O", 0.175, 0.515, 0.9388], ["O", 0.1218, 0.1235, 0.4698], ["N", 0.5341, 0.4081, 0.6442], ["Zr", 0.3902, 0.5666, 0.7297], ["Zr", 0.4509, 0.4233, 0.5811], ["Zr", 0.563, 0.6025, 0.9126], ["O", 0.5422, 0.4561, 0.7387], ["O", 0.1994, 0.7857, 0.8686], ["Zr", 0.5242, 0.7268, 0.6351], ["O", 0.5545, 0.7062, 0.9653], ["N", 0.615, 0.8806, 0.6463], ["N", 0.0522, 0.202, 0.5726], ["Zr", 0.3358, 0.6601, 0.8378], ["O", 0.037, 0.1739, 0.7747], ["N", 0.83, 0.8982, 0.6987], ["O", 0.9472, 0.9297, 0.7814], ["Zr", 0.9681, 0.2454, 0.832], ["O", 0.9663, 0.6173, 0.832], ["O", 0.4832, 0.9565, 0.5115], ["Zr", 0.0628, 0.6441, 0.9003], ["O", 0.113, 0.2993, 0.8696], ["O", 0.5592, 0.2001, 0.859], ["O", 0.401, 0.542, 0.8875], ["N", 0.6859, 0.5003, 0.9488], ["Zr", 0.7218, 0.619, 0.5548], ["O", 0.7825, 0.763, 0.5191], ["Hf", 0.9419, 0.358, 0.5658], ["O", 0.4833, 0.0167, 0.8083], ["O", 0.4429, 0.0217, 0.8955], ["Zr", 0.279, 0.4029, 0.8946], ["O", 0.234, 0.0201, 0.8575], ["Zr", 0.6453, 0.12, 0.8053], ["Zr", 0.638, 0.8803, 0.716], ["Zr", 0.586, 0.8199, 0.828], ["O", 0.6982, 0.9632, 0.8532], ["O", 0.9552, 0.978, 0.5012], ["O", 0.803, 0.5563, 0.6941], ["Zr", 0.8764, 0.0563, 0.7458], ["O", 0.3083, 0.3111, 0.6047], ["O", 0.7188, 0.5002, 0.7949], ["Zr", 0.5828, 0.0934, 0.5545], ["O", 0.204, 0.877, 0.6855], ["O", 0.185, 0.5489, 0.8518], ["N", 0.3632, 0.8187, 0.6164], ["O", 0.2586, 0.6258, 0.773], ["Zr", 0.1353, 0.1426, 0.9088], ["O", 0.5842, 0.2662, 0.5751], ["Zr", 0.7281, 0.3396, 0.9176], ["O", 0.0198, 0.7374, 0.6627], ["Zr", 0.8445, 0.9731, 0.8966], ["O", 0.377, 0.3439, 0.8341], ["O", 0.2668, 0.5904, 0.6752], ["O", 0.8923, 0.8854, 0.9749], ["Zr", 0.7975, 0.89, 0.6298], ["O", 0.2021, 0.0005, 0.9462], ["O", 0.9564, 0.842, 0.8759], ["Hf", 0.3248, 0.8931, 0.907], ["O", 0.0768, 0.7417, 0.9567], ["Hf", 0.545, 0.4107, 0.8112], ["O", 0.1278, 0.7351, 0.5798], ["O", 0.3174, 0.3887, 0.718], ["Hf", 0.0352, 0.8497, 0.7192], ["N", 0.371, 0.8648, 0.9747], ["O", 0.6836, 0.0344, 0.7485], ["O", 0.6987, 0.9698, 0.9477], ["Zr", 0.2323, 0.1604, 0.5666], ["O", 0.3053, 0.2179, 0.9021], ["N", 0.6656, 0.7658, 0.7719], ["Zr", 0.1806, 0.264, 0.7445], ["O", 0.1691, 0.896, 0.7741], ["O", 0.7338, 0.0233, 0.577], ["Hf", 0.0921, 0.5694, 0.788], ["Zr", 0.3426, 0.9517, 0.7678], ["O", 0.7705, 0.1547, 0.9025], ["O", 0.2968, 0.5336, 0.5878], ["Zr", 0.2024, 0.738, 0.6412], ["Zr", 0.9046, 0.0816, 0.5504], ["O", 0.8555, 0.3547, 0.9781], ["O", 0.4742, 0.4451, 0.5142], ["O", 0.6627, 0.2266, 0.68], ["N", 0.6296, 0.1153, 0.4873], ["N", 0.9912, 0.0778, 0.868], ["Zr", 0.2128, 0.4253, 0.6448], ["O", 0.6274, 0.4422, 0.8712], ["O", 0.5565, 0.6062, 0.5831], ["N", 0.061, 0.4909, 0.6122], ["O", 0.3954, 0.1575, 0.6853], ["N", 0.3655, 0.3873, 0.9653], ["Zr", 0.6752, 0.5953, 0.7389], ["Zr", 0.0272, 0.1471, 0.6431], ["O", 0.2888, 0.2555, 0.5135], ["O", 0.0148, 0.0505, 0.7013], ["N", 0.6492, 0.5947, 0.4875], ["O", 0.449, 0.7673, 0.8814], ["O", 0.0427, 0.2098, 0.9596], ["N", 0.0013, 0.4783, 0.519], ["Zr", 0.3551, 0.0021, 0.654], ["Zr", 0.1477, 0.5807, 0.5523], ["O", 0.293, 0.1431, 0.7796], ["O", 0.2023, 0.0823, 0.6321], ["N", 0.7981, 0.7129, 0.6095]]}, "definitions": "The barrier for holes is the channel's valence edge less the insulator's, and that for electrons is the insulator's conduction edge less the channel's. By our own rule, the glass's valence edge passes over one filled level for every 20 anions, which in oxides usually puts it 0.2 to 0.7 eV under the highest, and with nitrogen can put it further. Its conduction edge passes over up to as many empty levels that are spread over fewer than ten atoms.", "run_times": ["r²SCAN and HSE06 on the channel's crystal in our DFT code (8 atoms): 40 s on 16 vCPUs (AMD EPYC).", "melt, quench and vibrations of the glass with PET-MAD, 6 runs (99 atoms): 748 to 872 s each on 4 vCPUs (Intel Xeon).", "r²SCAN relaxation of the glass in our DFT code, 6 runs (99 atoms): 153 to 551 s each on 16 vCPUs (AMD EPYC, Intel Xeon).", "levels of the glass in our DFT code, once with HSE06 and twice with dielectric-dependent PBE0, 6 runs (99 atoms): 243 to 441 s each on 16 vCPUs (AMD EPYC).", "melt and quench of the insulator on the channel with PET-MAD, 10 runs (218 atoms): 1,100 to 1,561 s each on 16 vCPUs (AMD EPYC).", "r²SCAN relaxation of the stack in our DFT code, 10 runs (218 atoms): 206 to 440 s each on 16 vCPUs (AMD EPYC, Intel Xeon)."]}